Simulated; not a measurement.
{"material": "amorphous Fe₆₈B₁₆Nb₁₆", "nominal_atomic_percent": {"B": 16.0, "Fe": 68.0, "Nb": 16.0}, "how_its_cells_were_made": "The learned potential PET-OMat-S 1.0 cooled 4 melts of about 100 atoms (starting temperature 2900 to 3400 K) at 80 to 92 K/ps, with its pressure corrected to DFT's, to 45% of their starting temperature, and then to 300 K in a few ps. VASP, in r²SCAN at one k-point, with collinear spin from a ferromagnetic start, then relaxed each glass's atoms and volume at 0 K. So fast a quench leaves more disorder than a real glass has, and the composition may really crystallise or unmix.", "cell": "Number 4 of 4. One cell's values scatter about the glass's.", "atoms_in_the_cell": {"B": 16, "Fe": 68, "Nb": 16}, "structure": {"method": "A learned potential's quench, relaxed in r²SCAN by VASP.", "cubic_cell_side_angstrom": 10.562, "positions_angstrom": {"B": [[2.43, 3.81, 3.55], [2.38, 9.02, 5.57], [9.28, 0.18, 1.72], [1.92, 7.2, 8.71], [4.19, 9.18, 8.22], [6.33, 8.89, 3.35], [4.27, 1.57, 7.19], [4.32, 3.22, 0.57], [7.36, 0.02, 9.23], [8.69, 7.71, 6.4], [0.54, 5.44, 1.63], [7.62, 3.37, 4.37], [4.69, 6.82, 5.47], [9.93, 10.52, 10.55], [4.22, 1.92, 1.85], [1.05, 3.83, 8.71]], "Fe": [[2.36, 4.0, 1.36], [5.74, 0.24, 7.92], [8.61, 4.76, 8.74], [0.62, 9.65, 1.63], [0.72, 8.76, 4.1], [9.09, 7.34, 8.51], [8.0, 0.85, 7.28], [8.14, 5.42, 4.66], [0.37, 4.2, 0.0], [2.92, 0.15, 1.24], [2.35, 1.89, 2.74], [1.24, 0.27, 9.74], [4.74, 0.09, 3.01], [9.25, 5.28, 2.61], [6.85, 6.82, 9.01], [2.27, 5.81, 2.81], [7.29, 6.19, 6.86], [9.62, 5.75, 6.56], [0.62, 5.5, 4.62], [2.79, 8.89, 10.21], [3.82, 10.3, 6.4], [6.1, 2.2, 6.42], [9.82, 9.99, 8.34], [6.27, 2.6, 1.36], [0.46, 3.67, 2.81], [4.19, 5.85, 1.3], [4.44, 8.69, 4.62], [6.83, 4.75, 2.51], [0.34, 8.37, 9.82], [6.28, 4.23, 7.87], [1.41, 2.87, 5.14], [9.65, 3.48, 4.68], [6.13, 2.18, 3.69], [5.85, 8.98, 9.58], [5.55, 8.22, 7.03], [6.92, 7.74, 5.04], [7.12, 0.15, 2.36], [2.03, 9.42, 7.99], [10.44, 7.43, 2.12], [9.46, 7.35, 4.5], [7.63, 9.01, 7.7], [2.55, 7.15, 4.72], [10.08, 1.53, 6.38], [7.76, 7.28, 2.66], [8.52, 2.3, 2.67], [8.24, 3.36, 6.66], [4.02, 3.63, 6.88], [9.15, 6.32, 0.29], [6.43, 6.85, 0.78], [9.24, 9.71, 5.75], [8.84, 9.39, 3.31], [4.43, 3.95, 2.75], [0.05, 3.76, 6.96], [8.17, 1.12, 0.31], [0.34, 5.84, 8.87], [5.25, 6.72, 3.32], [2.51, 10.35, 3.95], [3.28, 7.71, 6.93], [4.77, 2.57, 8.94], [7.21, 2.31, 9.06], [3.4, 4.95, 4.87], [1.13, 10.54, 6.06], [5.35, 8.73, 1.52], [8.2, 1.4, 4.87], [3.6, 0.38, 9.04], [1.67, 6.62, 0.36], [4.73, 5.83, 7.33], [2.71, 2.09, 10.44]], "Nb": [[5.46, 0.59, 0.21], [3.88, 2.06, 4.8], [2.0, 5.29, 6.98], [3.12, 4.56, 9.5], [2.05, 2.0, 7.68], [8.56, 3.64, 0.58], [2.86, 8.23, 2.2], [4.25, 7.07, 9.52], [9.87, 2.11, 8.96], [8.25, 8.95, 0.28], [0.54, 7.85, 6.72], [6.36, 10.34, 5.21], [5.8, 4.63, 5.15], [6.03, 4.64, 10.32], [0.01, 0.87, 3.81], [0.33, 1.81, 1.09]]}}, "density": {"method": "The volume that VASP's r²SCAN gave after the learned potential's quench.", "known_error": "Against 31 measured amorphous metals it was 3% high on average, and its root-mean-square error in a change was 9%.", "g_per_cm3": 7.69}}